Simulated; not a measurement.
{"formula": "C14H8Mn2N12W", "space_group": "P-1", "property": "relaxed structure and formation energy", "method": {"name": "r²SCAN+rVV10", "program": "dft", "known_error": "On molecular and organic crystals with hydrogen in our tests, none with a Hubbard U, it put 14 formation energies 0.1 eV per atom below their measured enthalpies, and made volumes 5% too small, on average. Its competing phases and elements may have used any of our builds. Put on one zero, their energies agreed within 0.13 meV per atom in nine of ten, but about one magnetic run in fifty ended in another state."}, "notes": ["The values with spin–orbit coupling rest on a further run, with no atom moved and the spins started along c. All the others leave it out.", "The hull is built from a list of measured and predicted phases of these elements, in the same method. Most of those were relaxed by a learned potential and then loosely by DFT, which in a few left the potential's cell as it was.", "In our tests the cohesive energies of 22 transition metals missed by 0.4 eV per atom on average, and a compound carries its elements' errors in proportion.", "The formation energy leaves out zero-point energy, which matters with so much hydrogen, and in our tests those of compounds rich in N–H bonds lay 0.06 to 0.19 eV per atom below their measured enthalpies.", "An organic compound can lie far above the hull and still keep, since its bonds change only over high barriers.", "The groups are judged by their atoms' distances, and leave out bonds to metals.", "A label such as Mn1 counts that element's sites, in the structure's order.", "Our list of phases has no other structure of this formula, so none was compared.", "Without a U, the gap in r²SCAN+rVV10 of a compound with moments on an open d shell can be several times too narrow.", "r²SCAN+rVV10 can choose the wrong magnetic order, or give one to a crystal that really has none."], "caution": "Some of these results are doubtful; see the notes after them.", "structure": {"cell": {"a": 9.721, "b": 9.786, "c": 10.752, "alpha": 95.15, "beta": 104.42, "gamma": 102.39}, "sites": [["Mn", "2i", 0.1142, 0.2339, 0.4719], ["Mn", "2i", 0.347, 0.7161, 0.1969], ["W", "2i", 0.4263, 0.7346, 0.7127], ["C", "2i", 0.0128, 0.6204, 0.1958], ["C", "2i", 0.0317, 0.6819, 0.0111], ["C", "2i", 0.0587, 0.9697, 0.2492], ["C", "2i", 0.0708, 0.9334, 0.3707], ["C", "2i", 0.1265, 0.3987, 0.8813], ["C", "2i", 0.1604, 0.1207, 0.7312], ["C", "2i", 0.2102, 0.7725, 0.6766], ["C", "2i", 0.2738, 0.5369, 0.6325], ["C", "2i", 0.3723, 0.7267, 0.8944], ["C", "2i", 0.3765, 0.1665, 0.1362], ["C", "2i", 0.3565, 0.7326, 0.5063], ["C", "2i", 0.3984, 0.2506, 0.3732], ["C", "2i", 0.4789, 0.4373, 0.2315], ["C", "2i", 0.4694, 0.9603, 0.7233], ["N", "2i", 0.0676, 0.1232, 0.6182], ["N", "2i", 0.0877, 0.0649, 0.8126], ["N", "2i", 0.0896, 0.7816, 0.6485], ["N", "2i", 0.111, 0.6705, 0.1275], ["N", "2i", 0.1119, 0.3592, 0.9974], ["N", "2i", 0.1865, 0.4327, 0.582], ["N", "2i", 0.2663, 0.1093, 0.0611], ["N", "2i", 0.2969, 0.2395, 0.4137], ["N", "2i", 0.3524, 0.7259, 0.9966], ["N", "2i", 0.3228, 0.7253, 0.3939], ["N", "2i", 0.4262, 0.531, 0.2054], ["N", "2i", 0.4964, 0.9166, 0.2615], ["H", "2i", 0.049, 0.6026, 0.2948], ["H", "2i", 0.0745, 0.7172, 0.933], ["H", "2i", 0.1399, 0.0143, 0.2022], ["H", "2i", 0.1389, 0.0604, 0.9079], ["H", "2i", 0.1682, 0.9389, 0.4474], ["H", "2i", 0.1956, 0.3598, 0.0752], ["H", "2i", 0.2321, 0.4369, 0.8653], ["H", "2i", 0.2782, 0.1555, 0.7555]], "relaxed_in": "r²SCAN+rVV10", "before_relaxation": {"source": "a measured one from the Crystallography Open Database", "space_group": "P-1", "cell": {"a": 9.857, "b": 9.981, "c": 10.846, "alpha": 95.42, "beta": 103.87, "gamma": 103.22}, "sites": [["Mn", "2i", 0.1025, 0.2341, 0.4669], ["Mn", "2i", 0.3487, 0.7145, 0.1926], ["W", "2i", 0.4341, 0.7364, 0.7138], ["C", "2i", 0.0168, 0.606, 0.197], ["C", "2i", 0.028, 0.683, 0.025], ["C", "2i", 0.043, 0.983, 0.239], ["C", "2i", 0.058, 0.942, 0.352], ["C", "2i", 0.1185, 0.411, 0.867], ["C", "2i", 0.161, 0.145, 0.745], ["C", "2i", 0.2155, 0.754, 0.6856], ["C", "2i", 0.2967, 0.5353, 0.6181], ["C", "2i", 0.361, 0.717, 0.8846], ["C", "2i", 0.3671, 0.1841, 0.1366], ["C", "2i", 0.3742, 0.7406, 0.5102], ["C", "2i", 0.3829, 0.2578, 0.3625], ["C", "2i", 0.4886, 0.446, 0.2552], ["C", "2i", 0.4885, 0.9591, 0.7197], ["N", "2i", 0.068, 0.138, 0.636], ["N", "2i", 0.1, 0.073, 0.824], ["N", "2i", 0.1005, 0.769, 0.6679], ["N", "2i", 0.1107, 0.666, 0.131], ["N", "2i", 0.113, 0.359, 0.979], ["N", "2i", 0.228, 0.4269, 0.5656], ["N", "2i", 0.2648, 0.142, 0.0525], ["N", "2i", 0.289, 0.2553, 0.4085], ["N", "2i", 0.3199, 0.7031, 0.9737], ["N", "2i", 0.337, 0.7378, 0.4016], ["N", "2i", 0.452, 0.5453, 0.2394], ["N", "2i", 0.478, 0.9234, 0.2798], ["H", "2i", 0.046, 0.5804, 0.2789], ["H", "2i", 0.0623, 0.7217, 0.9578], ["H", "2i", 0.1151, 0.0386, 0.2083], ["H", "2i", 0.1429, 0.0633, 0.9019], ["H", "2i", 0.1466, 0.9664, 0.4177], ["H", "2i", 0.1857, 0.3545, 0.0407], ["H", "2i", 0.2034, 0.4508, 0.8414], ["H", "2i", 0.2594, 0.1959, 0.7663]]}}, "values": {"formation_energy_eV_per_atom": 0.046, "energy_above_hull_meV_per_atom": 292, "cohesive_energy_eV_per_atom": 5.35, "band_gap_eV": 2.11, "gap_is_direct": true, "least_direct_gap_eV": 2.11, "density_g_per_cm3": 2.22, "volume_Å3_per_atom": 12.92, "magnetic_order": "antiferromagnetic", "kind_of_order_is_decided_in_this_method": true, "net_moment_μB_per_formula_unit": 0.0, "formation_energy_with_spin_orbit_eV_per_atom": 0.049, "band_gap_with_spin_orbit_eV": 2.11, "covalent_groups_of_non_metals_per_formula_unit": {"C3H4N2": 2, "CN": 8}, "dimensions_of_bonding": 3, "is_polar": false, "nearest_neighbours_Å": {"N–H": 1.01, "C–H": 1.08, "C–N": 1.16, "Mn–N": 2.02, "W–C": 2.12}, "neighbours": {"Mn1": "4 N (1 at 2.02, 1 at 2.04 and 2 at 2.07 Å) [MnN₄, with angles of 96 to 125°]", "Mn2": "5 N at 2.11 to 2.19 Å [MnN₅ trigonal bipyramid]", "W": "8 C at 2.12 to 2.16 Å", "C1, C3, C4 and C5": "1 H at 1.08 Å, 1 C at 1.36 to 1.37 Å and 1 N at 1.37 to 1.38 Å (C–C–N 106 to 109°)", "C2 and C6": "1 H at 1.08 Å and 2 N at 1.33 to 1.34 Å (N–C–N 110°)", "C7, C8, C9, C10, C11, C12, C13 and C14": "1 N at 1.16 Å and 1 W at 2.12 to 2.16 Å (N–C–W 174 to 178°)", "N1 and N4": "2 C at 1.33 to 1.38 Å (106° apart) and 1 Mn at 2.07 to 2.16 Å", "N2 and N5": "1 H at 1.01 to 1.03 Å and 2 C at 1.34 to 1.37 Å (C–N–C 108 to 109°)", "N3, N6, N8, N9, N10, N11 and N12": "1 C at 1.16 Å and 1 Mn at 2.02 to 2.19 Å (C–N–Mn 154 to 174°)", "N7": "1 C at 1.16 Å", "H1, H2, H3, H5, H7 and H8": "1 C at 1.08 Å", "H4": "1 N at 1.03 Å, facing 1 N at 1.75 Å (N–H···N 159°)", "H6": "1 N at 1.01 Å, facing 1 N at 2.49 Å (N–H···N 137°)"}, "lowest_mixture_of_other_formulas": [{"formula": "C3H6N6", "space_group": "P2_1/c", "share_of_atoms": 0.405, "formation_energy_eV_per_atom": -0.23}, {"formula": "C", "share_of_atoms": 0.297}, {"formula": "WN2H2", "space_group": "R3m", "share_of_atoms": 0.135, "formation_energy_eV_per_atom": -0.579, "structure_is_from": "our own calculations"}, {"formula": "MnN", "space_group": "Fm-3m", "share_of_atoms": 0.108, "formation_energy_eV_per_atom": -0.664, "structure_is_from": "the Materials Project"}, {"formula": "N2", "space_group": "P4_2/mnm", "share_of_atoms": 0.054, "formation_energy_eV_per_atom": -0.047, "structure_is_from": "the Materials Project"}], "energy_above_that_mixture_meV_per_atom": 292}, "measured": ["Measured at 293 K: a = 9.857 Å, b = 9.981 Å, c = 10.846 Å, α = 95.42°, β = 103.87° and γ = 103.22° (Magott et al., Journal of the American Chemical Society, 2018; COD 4133291). The relaxed volume is 4.0% smaller. In the measured cell, the relaxed fractional coordinates put the farthest atom 0.50 Å from its measured place."], "notes_on_the_results": {"notes": ["DFT reaches this structure both by itself and after a learned potential has taken the relaxation's first steps. No distortion of lower symmetry was looked for, except any that an order of spins or orbitals brings, so the crystal may be unstable against one.", "The crystal's relaxation moved far from the starting structure.", "The formation energy is relative to antiferromagnetic δ-Mn (lower in r²SCAN+rVV10 than its usual form), bcc W, graphite, N₂ molecules and H₂ molecules.", "The band gap is direct, at the zone-boundary point k = (−0.5, 0.5, 0.5). Here k is in the reciprocal axes of the conventional cell."]}, "run_times": {"relaxation_and_ground_state": ["The learned potential PET-OMat, first guess at the structure, which DFT may not use (74 atoms): 34 s on 4 vCPUs (AMD EPYC).", "r²SCAN+rVV10 single point, 45 runs (spin-polarised): from 15 s (74 atoms, 12 k-points, light settings) to 76 s (74 atoms, 48 k-points) on 16 vCPUs, summing to 26 min.", "r²SCAN+rVV10 relaxation, 2 runs (74 atoms, spin-polarised): 69 s (8 k-points, 11 steps) and 2.0 min (18 k-points, 12 steps) on 16 vCPUs (AMD EPYC).", "r²SCAN+rVV10 single point with band energies, 3 runs (74 atoms, spin-polarised): from 41 s (8 k-points, bands at 13 k-points) to 4.8 min (48 k-points, bands at 84 k-points) on 16 vCPUs (AMD EPYC), summing to 8.3 min.", "r²SCAN+rVV10+SOC single point with band energies (74 atoms, 8 k-points, bands at 13 k-points): 1.7 min on 16 vCPUs (AMD EPYC).", "Together these used 11 vCPU-hours."]}}